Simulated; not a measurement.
{"formula": "C12H23PSe", "space_group": "P-1", "property": "relaxed structure and formation energy", "method": {"name": "r²SCAN+rVV10", "program": "dft", "known_error": "On molecular and organic crystals with hydrogen in our tests, none with a Hubbard U, it put 14 formation energies 0.1 eV per atom below their measured enthalpies, and made volumes 5% too small, on average. Its competing phases and elements may have used any of our builds. Put on one zero, their energies agreed within 0.13 meV per atom in nine of ten, but about one magnetic run in fifty ended in another state."}, "notes": ["The hull is built from a list of measured and predicted phases of these elements, in the same method. Most of those were relaxed by a learned potential and then loosely by DFT, which in a few left the potential's cell as it was.", "The formation energy leaves out zero-point energy, which matters with so much hydrogen.", "The cohesive energy is relative to free atoms, and not to free molecules.", "An organic compound can lie far above the hull and still keep, since its bonds change only over high barriers.", "The groups are judged by their atoms' distances, and leave out bonds to metals.", "A label such as C1 counts that element's sites, in the structure's order.", "Our list of phases has no other structure of this formula, so none was compared.", "In a crystal of molecules, the gap in r²SCAN+rVV10 was typically 35 to 45% narrower than by G₀W₀ in our tests."], "structure": {"cell": {"a": 7.238, "b": 8.939, "c": 10.005, "alpha": 110.81, "beta": 93.54, "gamma": 91.53}, "sites": [["C", "2i", 0.0065, 0.2215, 0.0741], ["C", "2i", 0.0233, 0.2024, 0.2201], ["C", "2i", 0.11, 0.3478, 0.344], ["C", "2i", 0.1792, 0.2045, 0.9889], ["C", "2i", 0.1795, 0.794, 0.4099], ["C", "2i", 0.2221, 0.9634, 0.5164], ["C", "2i", 0.2285, 0.5939, 0.1619], ["C", "2i", 0.2513, 0.7684, 0.2637], ["C", "2i", 0.3175, 0.3876, 0.3462], ["C", "2i", 0.3719, 0.2611, 0.0677], ["C", "2i", 0.4348, 0.2398, 0.3156], ["C", "2i", 0.4462, 0.1558, 0.1517], ["H", "2i", 0.0537, 0.663, 0.9098], ["H", "2i", 0.0298, 0.452, 0.3504], ["H", "2i", 0.0297, 0.7656, 0.3952], ["H", "2i", 0.0933, 0.3271, 0.4443], ["H", "2i", 0.0986, 0.8674, 0.9951], ["H", "2i", 0.1175, 0.8161, 0.7523], ["H", "2i", 0.0949, 0.0942, 0.2149], ["H", "2i", 0.0864, 0.5465, 0.1577], ["H", "2i", 0.1573, 0.2646, 0.9114], ["H", "2i", 0.1595, 0.9836, 0.6176], ["H", "2i", 0.17, 0.0524, 0.4738], ["H", "2i", 0.1911, 0.0777, 0.9244], ["H", "2i", 0.1751, 0.8421, 0.2141], ["H", "2i", 0.2404, 0.7085, 0.4535], ["H", "2i", 0.2573, 0.5813, 0.0521], ["H", "2i", 0.3613, 0.4763, 0.4515], ["H", "2i", 0.3712, 0.9886, 0.5412], ["H", "2i", 0.3678, 0.0404, 0.112], ["H", "2i", 0.3768, 0.1591, 0.3643], ["H", "2i", 0.3978, 0.8087, 0.2762], ["H", "2i", 0.4099, 0.8693, 0.8705], ["H", "2i", 0.4257, 0.7218, 0.6337], ["H", "2i", 0.4659, 0.2626, 0.9867], ["P", "2i", 0.3886, 0.4618, 0.2072], ["Se", "2i", 0.3356, 0.4347, 0.7448]], "relaxed_in": "r²SCAN+rVV10", "before_relaxation": {"source": "a measured one from the Crystallography Open Database", "space_group": "P-1", "cell": {"a": 7.3, "b": 9.158, "c": 10.136, "alpha": 111.17, "beta": 93.09, "gamma": 92.19}, "sites": [["C", "2i", 0.008, 0.2247, 0.0745], ["C", "2i", 0.0246, 0.2053, 0.2181], ["C", "2i", 0.1095, 0.3485, 0.3415], ["C", "2i", 0.1804, 0.2081, 0.9895], ["C", "2i", 0.1842, 0.7923, 0.4107], ["C", "2i", 0.2261, 0.9598, 0.5148], ["C", "2i", 0.2285, 0.5929, 0.1646], ["C", "2i", 0.2541, 0.7646, 0.2647], ["C", "2i", 0.3153, 0.3908, 0.3441], ["C", "2i", 0.3705, 0.2676, 0.0679], ["C", "2i", 0.4333, 0.2472, 0.3131], ["C", "2i", 0.4467, 0.1652, 0.15], ["H", "2i", 0.0372, 0.6702, 0.9099], ["H", "2i", 0.0419, 0.4405, 0.3424], ["H", "2i", 0.0496, 0.7684, 0.3999], ["H", "2i", 0.0874, 0.3318, 0.4307], ["H", "2i", 0.0882, 0.8534, 0.9862], ["H", "2i", 0.0995, 0.8208, 0.7588], ["H", "2i", 0.1, 0.1151, 0.2094], ["H", "2i", 0.1008, 0.5538, 0.1669], ["H", "2i", 0.1599, 0.2627, 0.9221], ["H", "2i", 0.168, 0.9737, 0.6031], ["H", "2i", 0.178, 0.0333, 0.4733], ["H", "2i", 0.1869, 0.0954, 0.9321], ["H", "2i", 0.188, 0.8302, 0.2212], ["H", "2i", 0.2412, 0.7192, 0.4502], ["H", "2i", 0.2452, 0.5873, 0.0666], ["H", "2i", 0.3571, 0.47, 0.4395], ["H", "2i", 0.3594, 0.9802, 0.5349], ["H", "2i", 0.376, 0.0625, 0.1162], ["H", "2i", 0.3774, 0.1721, 0.3515], ["H", "2i", 0.3864, 0.7984, 0.2765], ["H", "2i", 0.4233, 0.854, 0.8699], ["H", "2i", 0.4419, 0.7185, 0.6395], ["H", "2i", 0.4589, 0.268, 0.9961], ["P", "2i", 0.3861, 0.4636, 0.2072], ["Se", "2i", 0.3399, 0.4354, 0.7463]]}}, "values": {"formation_energy_eV_per_atom": -0.157, "energy_above_hull_meV_per_atom": 48, "cohesive_energy_eV_per_atom": 4.28, "band_gap_eV": 4.24, "gap_is_direct": true, "least_direct_gap_eV": 4.24, "density_g_per_cm3": 1.53, "volume_Å3_per_atom": 8.15, "magnetic_order": "none", "covalent_groups_of_non_metals_per_formula_unit": {"C12H23PSe": 1}, "dimensions_of_bonding": 0, "is_polar": false, "nearest_neighbours_Å": {"C–H": 1.09, "C–P": 1.83, "P–Se": 2.13}, "neighbours": {"C1, C2, C3, C4, C5, C8, C11 and C12": "2 H at 1.09 to 1.10 Å (105 to 107° apart) and 2 C at 1.52 to 1.55 Å (C–C–C 110 to 120°)", "C6": "3 H at 1.09 Å and 1 C at 1.52 Å", "C7": "2 H at 1.09 and 1.10 Å (107° apart), 1 C at 1.53 Å and 1 P at 1.83 Å (C–C–P 114°)", "C9 and C10": "1 H at 1.09 Å, 2 C at 1.53 to 1.55 Å (C–C–C 113 to 114°) and 1 P at 1.83 to 1.84 Å", "H1, H2, H3, H4, H5, H6, H7, H8, H9, H10, H11, H12, H13, H14, H15, H16, H17, H18, H19, H20, H21, H22 and H23": "1 C at 1.09 to 1.10 Å", "P": "3 C (2 at 1.83 and 1 at 1.84 Å) and 1 Se at 2.13 Å", "Se": "1 P at 2.13 Å"}, "lowest_mixture_of_other_formulas": [{"formula": "CH4", "space_group": "I-43m", "share_of_atoms": 0.777, "formation_energy_eV_per_atom": -0.258, "structure_is_from": "the Materials Project"}, {"formula": "C", "share_of_atoms": 0.169}, {"formula": "PSe", "space_group": "P2_1/c", "share_of_atoms": 0.054, "formation_energy_eV_per_atom": -0.082, "structure_is_from": "the Materials Project"}], "energy_above_that_mixture_meV_per_atom": 48}, "measured": ["Measured at 100 K: a = 7.300 Å, b = 9.158 Å, c = 10.136 Å, α = 111.17°, β = 93.09° and γ = 92.19° (Lister et al., Organometallics, 2014; COD 4082503). The relaxed volume is 4.2% smaller. In the measured cell, the relaxed fractional coordinates put every atom but H within 0.10 Å of its measured place, and every H within 0.22 Å. A measured place of H is often rough, above all where it was found with X-rays, which hardly see H and put it too near the atom that it is bonded to."], "notes_on_the_results": {"notes": ["DFT reaches this structure both by itself and after a learned potential has taken the relaxation's first steps. No distortion of lower symmetry was looked for, except any that an order of spins or orbitals brings, so the crystal may be unstable against one.", "The strongest bonds, judged by their lengths, form separate C₁₂H₂₃PSe groups, and the shortest contact between those is H–H at 2.12 Å. Between atoms other than H it is C–C at 3.32 Å.", "The formation energy is relative to graphite, H₂ molecules, black P (measured enthalpies usually start from red P or else from white P, which lies higher) and trigonal Se.", "No moments survive from a start with parallel spins.", "The band gap is direct, at the zone-boundary point k = (0, 0.5, 0). The valence bands are as high at the zone-boundary point k = (0.5, 0, 0), to within 0.01 eV. Here k is in the reciprocal axes of the conventional cell."]}, "run_times": {"relaxation_and_ground_state": ["The learned potential PET-MAD, first guess at the structure, which DFT may not use (74 atoms): 31 s on 4 vCPUs (Intel Xeon).", "r²SCAN+rVV10 single point, 2 runs (74 atoms, spin-polarised): 12 s (18 k-points) and 15 s (24 k-points) on 16 vCPUs (AMD EPYC).", "r²SCAN+rVV10 relaxation, 3 runs (74 atoms): from 16 s (12 k-points, 7 steps) to 39 s (75 k-points, 2 steps) on 16 vCPUs, summing to 82 s.", "r²SCAN+rVV10 single point with band energies, 2 runs (74 atoms, 24 k-points): 17 s (bands at 29 k-points) and 25 s (bands at 78 k-points) on 16 vCPUs (AMD EPYC).", "Together these used 42 vCPU-minutes."]}}